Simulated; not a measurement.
{"formula": "TaPtZn", "space_group": "P-62m", "property": "plasma frequency and Fermi velocity", "method": {"name": "r²SCAN", "program": "The DFT code and BoltzTraP2 26.3.1", "known_error": "In our tests on 28 metals, its plasma frequencies missed the measured ones by 13% in the median and were mostly too high, most of all in the magnets Fe and FeSn, at 1.7 and 2.6 times the measured."}, "notes": ["BoltzTraP2 interpolated the bands from 144 irreducible k-points. The sums over the Fermi surface are at 300 K, without spin–orbit coupling. The plasma frequency is Drude's, unscreened. All electrons are taken to have one mean free path λ, which isn't calculated. Correlations that make electrons heavier are left out."], "structure": {"cell": {"a": 7.531, "c": 2.822}, "sites": [["Ta", "3f", 0.3633, 0, 0], ["Pt", "1a", 0, 0, 0], ["Pt", "2d", "1/3", "2/3", 0.5], ["Zn", "3g", 0.7011, 0, 0.5]], "relaxed_in": "r²SCAN", "starting_structure": "a calculated one from the Alexandria database"}, "values": {"plasma_frequency_eV": 3.45, "rms_fermi_velocity_1e5_m_per_s": 3.85, "resistivity_times_mean_free_path_1e-16_ohm_m2": 19.0, "lowest_plasma_frequency_eV": 1.83, "highest_plasma_frequency_eV": 5.38, "resistivity_times_mean_free_path_along_best_axis_1e-16_ohm_m2": 8.78, "resistivity_times_mean_free_path_along_worst_axis_1e-16_ohm_m2": 45.8}, "ground_state": {"method": "r²SCAN", "program": "dft", "energy_above_hull_meV_per_atom": 14, "magnetic_order": "none"}, "notes_on_the_results": {"notes": ["The plasma frequency is 1.83 eV in the ab plane and 5.38 along c, with a root mean square of 3.45. On their own k-mesh, these sums have 0.47 states per eV and atom at the Fermi level.", "The resistivity times λ is 45.8 × 10⁻¹⁶ Ω m² in the ab plane and 8.78 along c, with a harmonic mean of 19.0."]}, "run_times": {"this_property": ["r²SCAN single point with band energies, 2 runs (9 atoms, 378 k-points): 35 s (bands at 63 k-points) and 51 s (bands at 144 k-points) on 4 vCPUs (AMD EPYC).", "r²SCAN single point with band energies (9 atoms, 378 k-points, bands at 320 k-points): 20 s on 16 vCPUs (AMD EPYC).", "BoltzTraP2, band interpolation and Boltzmann transport, 2 runs (9 atoms, 6 bands): 7 s (63 irreducible k-points) and 7 s (144 irreducible k-points) on 4 vCPUs (AMD EPYC).", "Together these used 12 vCPU-minutes."]}}